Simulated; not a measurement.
{"formula": "LaRhCuSn2", "space_group": "P4/nmm", "property": "Mössbauer parameters", "of": {"nucleus": "119Sn"}, "method": {"name": "r²SCAN", "program": "dft", "known_error": "In our tests its isomer shifts missed 27 measured ones by 0.12 mm/s on average, and its splittings were typically a quarter off, and too large for tin(II)."}, "notes": ["The parameters are for atoms at rest. Velocities are for the γ ray of 23.87 keV. The splitting has the sign of eQVzz, for the excited level's tabulated quadrupole moment Q of −132 mb (Stone, IAEA, INDC(NDS)-0833, 2021). A site's number counts its element's sites in the structure's order.", "The isomer shift is against CaSnO₃ or SnO₂, from the density at the nucleus by a straight line that is fitted to the measured shifts of 27 sites. How well it ranks similar crystals hasn't been tested.", "Spin–orbit coupling is left out, which can move the gradients at and beside Sn. In our tests it moved some heavy elements' by next to nothing, and Bi's in Bi₂Se₃ by over half."], "structure": {"origin_choice": 2, "cell": {"a": 4.469, "c": 10.784}, "sites": [["La", "2c", 0.25, 0.25, 0.2423], ["Rh", "2a", 0.75, 0.25, 0], ["Cu", "2c", 0.25, 0.25, 0.6333], ["Sn", "2b", 0.75, 0.25, 0.5], ["Sn", "2c", 0.25, 0.25, 0.87]], "relaxed_in": "r²SCAN", "starting_structure": "a calculated one from the Open Quantum Materials Database"}, "values": {"sites": {"Sn1": {"isomer_shift_mm_per_s": 1.91, "quadrupole_splitting_mm_per_s": 1.4, "Vzz_1e21_V_per_m2": -16.8, "asymmetry": 0, "Vzz_axis": "along c"}, "Sn2": {"isomer_shift_mm_per_s": 1.66, "quadrupole_splitting_mm_per_s": 0.14, "Vzz_1e21_V_per_m2": -1.7, "asymmetry": 0, "Vzz_axis": "along c (towards a neighbouring Cu)"}}, "mean_isomer_shift_mm_per_s": 1.79}, "ground_state": {"method": "r²SCAN", "program": "dft", "energy_above_hull_meV_per_atom": 30, "magnetic_order": "none"}, "notes_on_the_results": {"notes": ["By Löwdin's projections, Sn1's valence shell holds 1.46 s and 2.99 p electrons, of which the p orbital along the axis of Vzz holds 1.18 electrons, and the two across it 0.91 each on average; Sn2's valence shell holds 1.35 s and 2.93 p electrons, of which the p orbital along the axis of Vzz holds 1.01 electrons, and the two across it 0.96 each on average. These counts move charge from anions to cations, so they compare only between sites with like neighbours, and to about 0.03 electron. In our tests such counts followed large changes of a gradient, but not always those of about 10%. In a few test crystals an s electron was worth about +3.6 mm/s of shift, and a p electron −0.4."]}, "run_times": {"this_property": ["r²SCAN single point with electric field gradients (10 atoms, 1,960 k-points): 23 s on 16 vCPUs (AMD EPYC).", "r²SCAN single point with electric field gradients (10 atoms, 800 k-points): 82 s on 4 vCPUs (Intel Xeon).", "r²SCAN single point (10 atoms, 384 k-points): 64 s on 4 vCPUs (Intel Xeon).", "Together these used 16 vCPU-minutes."]}}